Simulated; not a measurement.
{"formula": "AgPd(IO3)3", "space_group": "P-1", "property": "relaxed structure and ground state", "method": {"name": "revPBE+D3", "program": "dft", "in_general": "The crystal is relaxed with density functional theory in a plane-wave PAW code, using revPBE+D3, with spin. That is revPBE, a GGA functional, with the D3(BJ) correction for dispersion forces. DFT starts from a learned potential's guess (PET-MAD or PET-OMat) where that lies near the starting structure, and from the starting structure too where the guess goes far. A few collinear magnetic orders are tried wherever a moment survives, and the relaxation keeps the starting symmetry unless such an order lowers it. All this is at 0 K, for perfectly ordered crystals, without zero-point energy, spin–orbit coupling or a Hubbard U."}, "structure": {"cell": {"a": 7.191, "b": 8.093, "c": 8.677, "alpha": 63.47, "beta": 75.86, "gamma": 82.11}, "sites": [["Ag", "2i", 0.2993, 0.1708, 0.1586], ["Pd", "1a", 0, 0, 0], ["Pd", "1b", 0, 0, 0.5], ["I", "2i", 0.2517, 0.6444, 0.7703], ["I", "2i", 0.2766, 0.2118, 0.5986], ["I", "2i", 0.3057, 0.7085, 0.2171], ["O", "2i", 0.083, 0.2306, 0.7822], ["O", "2i", 0.0954, 0.869, 0.7288], ["O", "2i", 0.1087, 0.2399, 0.4515], ["O", "2i", 0.205, 0.5636, 0.0071], ["O", "2i", 0.282, 0.9291, 0.0129], ["O", "2i", 0.3189, 0.4555, 0.5081], ["O", "2i", 0.3424, 0.8292, 0.3431], ["O", "2i", 0.4402, 0.3418, 0.8636], ["O", "2i", 0.4813, 0.7635, 0.6892]], "relaxed_in": "revPBE+D3", "starting_structure": "a measured one from the Crystallography Open Database", "before_relaxation": {"space_group": "P-1", "cell": {"a": 7.315, "b": 7.991, "c": 8.575, "alpha": 63.75, "beta": 76.59, "gamma": 82.27}, "sites": [["Ag", "2i", 0.3167, 0.1786, 0.1575], ["Pd", "1a", 0, 0, 0], ["Pd", "1b", 0, 0, 0.5], ["I", "2i", 0.2465, 0.644, 0.768], ["I", "2i", 0.2798, 0.2091, 0.603], ["I", "2i", 0.3058, 0.7156, 0.2144], ["O", "2i", 0.0791, 0.2238, 0.7721], ["O", "2i", 0.0894, 0.8586, 0.731], ["O", "2i", 0.1405, 0.2263, 0.4422], ["O", "2i", 0.2136, 0.5601, 0.0035], ["O", "2i", 0.2738, 0.9311, 0.0134], ["O", "2i", 0.3214, 0.4513, 0.5092], ["O", "2i", 0.325, 0.8335, 0.3455], ["O", "2i", 0.4461, 0.3266, 0.8576], ["O", "2i", 0.4625, 0.7641, 0.6871]]}}, "values": {"volume_Å3_per_atom": 15.64, "density_g_per_cm3": 5.6, "formation_energy_eV_per_atom": -0.207, "band_gap_eV": 1.52, "least_direct_gap_eV": 1.59, "magnetic_order": "none"}, "measured": ["Measured at 173 K: a = 7.315 Å, b = 7.991 Å, c = 8.575 Å, α = 63.75°, β = 76.59° and γ = 82.27° (Sun et al., Inorganic Chemistry, 2010; COD 4316839). The relaxed volume is 0.2% larger. In the measured cell, the relaxed fractional coordinates put every atom within 0.26 Å of its measured place."], "notes_on_the_results": {"notes": ["Relaxed AgPd(IO₃)₃: space group P-1, 28 atoms in the primitive cell, 15.64 Å³ per atom, 5.60 g/cm³", "Neighbours: Ag has 7 O at 2.33 to 2.90 Å and 1 Pd at 3.06 Å [1 more O at 3.19 Å]. Pd1 has 6 O (2 at 2.00, 2 at 2.05 and 2 at 2.89 Å) [PdO₄ square]. Pd2 has 4 O (2 at 2.02 and 2 at 2.03 Å) and 2 Ag at 3.06 Å [PdO₄ square]. I1 and I2 have 3 O at 1.81 to 1.94 Å [IO₃ trigonal pyramid]. I3 has 4 O (3 at 1.84 to 1.90 and 1 at 2.45 Å) [IO₃ trigonal pyramid]. O1 has 1 I at 1.89 Å and 1 Pd at 2.00 Å (I–O–Pd 119°). O2 has 1 I at 1.94 Å, 2 Pd at 2.03 and 2.89 Å and 1 Ag at 2.78 Å. O3 and O5 have 1 I at 1.89 to 1.90 Å, 1 Pd at 2.02 to 2.05 Å (I–O–Pd 111 to 114°) and 1 Ag at 2.79 to 2.83 Å. O4 has 1 I at 1.81 Å and 1 Ag at 2.90 Å (I–O–Ag 107°). O6 has 2 I at 1.81 and 2.45 Å (132° apart). O7, O8 and O9 have 1 I at 1.84 to 1.85 Å and 1 Ag at 2.33 to 2.53 Å (I–O–Ag 107 to 133°).", "The strongest bonds, judged by their lengths, form a three-dimensional network, which would be layers without the I–O bonds of 2.45 Å or more.", "Formation energy: −0.207 eV per atom, from fcc Ag (space group Fm-3m), fcc Pd (space group Fm-3m), solid I₂ (space group Cmce) and O₂ molecules.", "Magnetism: no moments survive from a start with parallel spins.", "Band gap (revPBE+D3): 1.52 eV, indirect, from the zone-boundary point k = (0, 0.5, 0) to the zone-boundary point k = (0.5, 0, 0). The least direct gap is 1.59 eV, at the zone-boundary point k = (0.5, 0, 0.5). Here k is in the reciprocal axes of the conventional cell."]}, "run_times": {"this_calculation": ["The learned potential PET-MAD, first guess at the structure, which DFT may not use (28 atoms): 18 s on 4 vCPUs (Intel Xeon).", "revPBE+D3 single point, 2 runs (28 atoms): 12 s (96 k-points) and 13 s (3×3×3 k-mesh, spin-polarised) on 16 vCPUs (AMD EPYC).", "revPBE+D3 relaxation (28 atoms, 3×3×3 k-mesh, 11 steps): 15 s on 16 vCPUs (AMD EPYC).", "revPBE+D3 single point with band energies, 2 runs (28 atoms, 36 k-points): 14 s (bands at 52 k-points) and 17 s (bands at 117 k-points) on 16 vCPUs (AMD EPYC).", "s-dftd3, D3 dispersion energies at several volumes (28 atoms): 2 s on 4 vCPUs (Intel Xeon).", "Together these used 20 vCPU-minutes."]}}